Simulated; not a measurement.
{"formula": "C12H15Cl2NO2S", "space_group": "Cc", "property": "relaxed structure and formation energy", "method": {"name": "r²SCAN+rVV10", "program": "dft", "known_error": "On molecular and organic crystals with hydrogen in our tests, none with a Hubbard U, it put 14 formation energies 0.1 eV per atom below their measured enthalpies, and made volumes 5% too small, on average. Its competing phases and elements may have used any of our builds. Put on one zero, their energies agreed within 0.13 meV per atom in nine of ten, but about one magnetic run in fifty ended in another state."}, "notes": ["The hull is built from a list of measured and predicted phases of these elements, in the same method. Most of those were relaxed by a learned potential and then loosely by DFT, which in a few left the potential's cell as it was.", "The formation energy leaves out zero-point energy, which matters with so much hydrogen, and in our tests those of compounds rich in N–H bonds lay 0.06 to 0.19 eV per atom below their measured enthalpies.", "The cohesive energy is relative to free atoms, and not to free molecules.", "An organic compound can lie far above the hull and still keep, since its bonds change only over high barriers.", "The groups are judged by their atoms' distances, and leave out bonds to metals.", "A label such as C1 counts that element's sites, in the structure's order.", "The formation energy is relative to graphite, H₂ molecules, O₂ molecules, N₂ molecules, orthorhombic S₈ and Cl₂ molecules.", "Our list of phases has no other structure of this formula, so none was compared.", "In a crystal of molecules, the gap in r²SCAN+rVV10 was typically 35 to 45% narrower than by G₀W₀ in our tests."], "values": {"formation_energy_eV_per_atom": -0.21, "energy_above_hull_meV_per_atom": 223, "cohesive_energy_eV_per_atom": 4.57, "band_gap_eV": 3.98, "gap_is_direct": false, "least_direct_gap_eV": 4.0, "density_g_per_cm3": 1.52, "volume_Å3_per_atom": 10.22, "magnetic_order": "none", "covalent_groups_of_non_metals_per_formula_unit": {"C12H15Cl2NO2S": 1}, "dimensions_of_bonding": 0, "is_polar": true, "nearest_neighbours_Å": {"H–N": 1.02, "C–H": 1.08, "C–C": 1.39, "O–S": 1.44, "C–Cl": 1.73}, "neighbours": {"C1, C3, C4, C5 and C12": "2 H at 1.09 to 1.10 Å (106 to 107° apart) and 2 C at 1.52 to 1.53 Å (C–C–C 111°)", "C2": "1 H at 1.09 Å, 1 N at 1.47 Å and 2 C at 1.53 Å", "C6, C7 and C10": "1 H at 1.08 Å and 2 C at 1.39 Å (C–C–C 119 to 120°)", "C8 and C9": "2 C at 1.39 to 1.40 Å (120 to 121° apart) and 1 Cl at 1.73 Å", "C11": "2 C at 1.39 and 1.40 Å (120° apart) and 1 S at 1.78 Å", "H1, H2, H3, H4, H5, H6, H7, H8, H9, H10, H11, H12, H13 and H14": "1 C at 1.08 to 1.10 Å", "H15": "1 N at 1.02 Å, facing 1 O at 1.88 Å (N–H···O 154°)", "O1 and O2": "1 S at 1.44 Å", "N": "1 H at 1.02 Å, 1 C at 1.47 Å and 1 S at 1.59 Å (C–N–S 125°)", "S": "2 O at 1.44 Å (120° apart), 1 N at 1.59 Å and 1 C at 1.78 Å", "Cl1 and Cl2": "1 C at 1.73 Å"}, "lowest_mixture_of_other_formulas": [{"formula": "C", "share_of_atoms": 0.318}, {"formula": "CH4", "space_group": "I-43m", "share_of_atoms": 0.227, "formation_energy_eV_per_atom": -0.258, "structure_is_from": "the Materials Project"}, {"formula": "NH4Cl", "space_group": "P-43m", "share_of_atoms": 0.182, "formation_energy_eV_per_atom": -0.706, "structure_is_from": "the Materials Project"}, {"formula": "(H3O)Cl·2H2O", "space_group": "Cc", "share_of_atoms": 0.167, "formation_energy_eV_per_atom": -1.036, "structure_is_from": "the Materials Project"}, {"formula": "(H3O)Cl", "space_group": "R3m", "share_of_atoms": 0.076, "formation_energy_eV_per_atom": -0.969, "structure_is_from": "the Materials Project"}, {"formula": "S", "share_of_atoms": 0.03}], "energy_above_that_mixture_meV_per_atom": 223}, "structure": {"cell": {"a": 17.308, "b": 10.327, "c": 8.165, "beta": 112.45}, "sites": [["C", "4a", 0, 0.0558, 0], ["C", "4a", 0.0233, 0.2337, 0.2254], ["C", "4a", 0.0802, 0.0954, 0.9768], ["C", "4a", 0.1052, 0.2692, 0.2061], ["C", "4a", 0.1426, 0.153, 0.148], ["C", "4a", 0.2077, 0.3142, 0.8427], ["C", "4a", 0.2136, 0.2214, 0.7253], ["C", "4a", 0.2794, 0.352, 0.9837], ["C", "4a", 0.2906, 0.1675, 0.7483], ["C", "4a", 0.3566, 0.2984, 1.0096], ["C", "4a", 0.3625, 0.2056, 0.8912], ["C", "4a", 0.4609, 0.3286, 0.5568], ["H", "4a", 0.0145, -0.0209, 0.1004], ["H", "4a", 0.0365, 0.1666, 0.3365], ["H", "4a", 0.0654, 0.1667, 0.8696], ["H", "4a", 0.092, 0.3465, 0.1069], ["H", "4a", 0.1083, 0.0123, 0.9372], ["H", "4a", 0.1489, 0.3093, 0.3313], ["H", "4a", 0.1603, 0.0787, 0.2516], ["H", "4a", 0.1475, 0.3564, 0.8227], ["H", "4a", 0.1578, 0.1918, 0.615], ["H", "4a", 0.2003, 0.1813, 0.1329], ["H", "4a", 0.4123, 0.3267, 0.1209], ["H", "4a", 0.4046, 0.3577, 0.5782], ["H", "4a", 0.4418, 0.2554, 0.4516], ["H", "4a", 0.4545, 0.4855, 0.3775], ["H", "4a", 0.4647, 0.0816, 0.6728], ["O", "4a", 0.0197, 0.2943, 0.583], ["O", "4a", 0.4508, -0.0036, 0.9551], ["N", "4a", 0.4886, 0.1485, 0.7712], ["S", "4a", 0.4621, 0.1334, 0.9367], ["Cl", "4a", 0.2718, 0.4672, 0.131], ["Cl", "4a", 0.2952, 0.055, 0.5957]], "relaxed_in": "r²SCAN+rVV10", "before_relaxation": {"source": "a measured one from the Crystallography Open Database", "space_group": "Cc", "cell": {"a": 17.447, "b": 10.757, "c": 8.284, "beta": 111.96}, "sites": [["C", "4a", 0, 0.0697, 0], ["C", "4a", 0.0239, 0.2403, 0.2194], ["C", "4a", 0.0807, 0.102, 0.979], ["C", "4a", 0.1045, 0.2717, 0.2007], ["C", "4a", 0.1411, 0.158, 0.1443], ["C", "4a", 0.2136, 0.3129, 0.8248], ["C", "4a", 0.2205, 0.219, 0.7193], ["C", "4a", 0.2823, 0.3511, 0.9598], ["C", "4a", 0.2958, 0.1658, 0.7471], ["C", "4a", 0.3589, 0.2993, 0.992], ["C", "4a", 0.3662, 0.2053, 0.8845], ["C", "4a", 0.463, 0.3164, 0.5549], ["H", "4a", 0.01, 0.005, 0.087], ["H", "4a", 0.0352, 0.1793, 0.3134], ["H", "4a", 0.07, 0.1605, 0.884], ["H", "4a", 0.0953, 0.3372, 0.115], ["H", "4a", 0.1043, 0.0274, 0.9506], ["H", "4a", 0.1435, 0.3022, 0.311], ["H", "4a", 0.1562, 0.0961, 0.2362], ["H", "4a", 0.1628, 0.3501, 0.8044], ["H", "4a", 0.1738, 0.1911, 0.6281], ["H", "4a", 0.1909, 0.1823, 0.1265], ["H", "4a", 0.4051, 0.3271, 0.0847], ["H", "4a", 0.4134, 0.3407, 0.5738], ["H", "4a", 0.4475, 0.255, 0.4624], ["H", "4a", 0.4609, 0.4621, 0.3907], ["H", "4a", 0.4728, 0.088, 0.6909], ["O", "4a", 0.0207, 0.2885, 0.5704], ["O", "4a", 0.4561, 0.0075, 0.9613], ["N", "4a", 0.4907, 0.147, 0.7694], ["S", "4a", 0.4654, 0.1371, 0.9338], ["Cl", "4a", 0.2742, 0.4694, 0.0954], ["Cl", "4a", 0.3007, 0.0498, 0.6065]]}}, "measured": ["Measured at an unlisted temperature: a = 17.447 Å, b = 10.757 Å, c = 8.284 Å and β = 111.96° (Khan et al., Acta Crystallographica E, 2010; COD 2227605). The relaxed volume is 6.5% smaller. In the measured cell, the relaxed fractional coordinates put every atom but H within 0.24 Å of its measured place, and every H within 0.31 Å. A measured place of H is often rough, above all where it was found with X-rays, which hardly see H and put it too near the atom that it is bonded to."], "notes_on_the_results": {"notes": ["DFT reaches this structure both by itself and after a learned potential has taken the relaxation's first steps. No distortion of lower symmetry was looked for, except any that an order of spins or orbitals brings, so the crystal may be unstable against one.", "Its volume ends 6% smaller than in the measured structure from which it began. The calculation leaves out thermal and zero-point expansion.", "The strongest bonds, judged by their lengths, form separate C₁₂H₁₅O₂NSCl₂ groups, and the shortest contact between those is H–O at 1.88 Å. Between atoms other than H it is O–N at 2.84 Å.", "No moments survive from a start with parallel spins.", "The band gap is indirect, from a point near k = (0, 0.38, 0) to Γ. At their nearest, the two edges' k-points lie 0.23 Å⁻¹ apart. The least direct gap lies at a point near k = (0.05, 0.26, 0.03). Here k is in the reciprocal axes of the conventional cell."]}, "run_times": {"relaxation_and_ground_state": ["The learned potential PET-MAD, first guess at the structure, which DFT may not use (66 atoms): 44 s on 4 vCPUs (AMD EPYC).", "r²SCAN+rVV10 single point, 2 runs (66 atoms, spin-polarised): 17 s (16 k-points) and 17 s (18 k-points) on 16 vCPUs (AMD EPYC).", "r²SCAN+rVV10 relaxation, 3 runs (66 atoms): from 27 s (60 k-points, 2 steps) to 41 s (16 k-points, 13 steps) on 16 vCPUs (AMD EPYC), summing to 1.7 min.", "r²SCAN+rVV10 single point with band energies, 3 runs (66 atoms, 24 k-points): from 23 s (bands at 28 k-points) to 34 s (bands at 45 k-points) on 16 vCPUs, summing to 82 s.", "Together these used 61 vCPU-minutes."]}}